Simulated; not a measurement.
{"formula": "Mg2NiGa6", "space_group": "C2/m", "property": "Bader charges", "method": {"name": "r²SCAN, with Bader's analysis of the density", "program": "our DFT code", "known_error": "In our tests on over 100 crystals, our DFT code's and VASP's mean charges of an element differed by 0.01 e in the median, and by about 0.3 e at most, in perchlorates, where our DFT code's match a calculation with all the electrons."}, "notes": ["Sites are numbered by element in the order of the structure's list, and are given only where an element's atoms differ by 0.05 e or more.", "A Bader charge is not an oxidation state: in a salt it's usually smaller, and in an alloy it also counts how the atoms share the space.", "Our own script averages the atoms' charges, and gives any maximum of the density on a bond between two like atoms of a non-metal or metalloid to those atoms.", "Electrons between the atoms, as in an electride, count as an atom's unless the density has a maximum there."], "values": {"mean_charges_e": {"Mg": 1.59, "Ni": -0.74, "Ga": -0.41}, "charges_of_unlike_sites_e": {"Ga1": -0.44, "Ga2": -0.39}, "mean_basin_volumes_Å3": {"Mg": 6.8, "Ni": 17.3, "Ga": 20.1}}, "structure": {"cell": {"a": 9.426, "b": 5.346, "c": 6.006, "beta": 90.59}, "sites": [["Mg", "4i", 0.3355, 0, 0.096], ["Ni", "2a", 0, 0, 0], ["Ga", "4i", 0.1667, 0, 0.6854], ["Ga", "8j", 0.0863, 0.2524, 0.3193]], "relaxed_in": "r²SCAN", "starting_structure": "a calculated one from the Alexandria database"}, "ground_state": {"method": "r²SCAN", "program": "our DFT code", "energy_above_hull_meV_per_atom": 91, "magnetic_order": "none"}, "run_times": {"this_property": ["Our DFT code, r²SCAN single point with Bader charges (9 atoms, 576 k-points): 28 s on 16 vCPUs (AMD EPYC)."]}}